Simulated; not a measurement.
{"formula": "BaLu2O4", "space_group": "Pnma", "property": "band gap", "method": {"name": "HSE06, without phonons or spin–orbit coupling, but for the values that name the coupling", "program": "dft"}, "notes": ["The change that spin–orbit coupling makes to the gap is from HSE06 made self-consistent with it."], "caution": "The crystal's structure or ground state is in some doubt; see the notes after the results.", "structure": {"cell": {"a": 10.3, "b": 3.379, "c": 11.931}, "sites": [["Ba", "4c", 0.2464, 0.25, 0.1499], ["Lu", "4c", 0.0724, 0.25, 0.3897], ["Lu", "4c", 0.0781, 0.25, 0.8922], ["O", "4c", 0.07, 0.25, 0.5738], ["O", "4c", 0.2907, 0.25, 0.8461], ["O", "4c", 0.3865, 0.25, 0.5179], ["O", "4c", 0.4805, 0.25, 0.2825]], "relaxed_in": "r²SCAN", "starting_structure": "a calculated one from the Materials Project"}, "values": {"band_gap_eV": 4.69, "gap_type": "direct", "valence_top_at": "Γ", "conduction_bottom_at": "Γ", "least_direct_gap_eV": 4.69, "band_gap_with_spin_orbit_eV": 4.67, "least_direct_gap_with_spin_orbit_eV": 4.67}, "ground_state": {"method": "r²SCAN", "program": "dft", "energy_above_hull_meV_per_atom": 0, "band_gap_eV": 3.54, "magnetic_order": "none"}, "notes_on_the_results": {"notes": ["The remaining notes are on the crystal's structure and ground state.", "Learned potentials relaxed some other structures of this formula and put them higher, and DFT didn't calculate them, so one may still be lower."], "on_the_method": {"known_error": "In our tests on crystals other than halides to which it gave 4 to 6 eV, HSE06 missed 14 measured band gaps by 0.4 eV on average, nearly always too narrow, and 28 edges of absorption by as much, either way."}}, "run_times": {"this_property": ["HSE06 single point (28 atoms, 12 k-points): 2.7 min on 16 vCPUs (AMD EPYC).", "r²SCAN+SOC single point with band energies (28 atoms, 20 k-points, with a search for the band edges): 35 min on 16 vCPUs (AMD EPYC).", "HSE06+SOC single point (28 atoms, 12 k-points): 36 min on 32 vCPUs (AMD EPYC).", "Together these used 30 vCPU-hours."]}}